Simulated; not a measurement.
{"formula": "YGaCl4", "space_group": "C2/c", "property": "electric field gradients and quadrupole couplings", "method": {"name": "r²SCAN+rVV10", "program": "dft", "known_error": "In our tests on 74 crystals, 83 quadrupole couplings of various elements lay typically 10% from the measured ones, and within 25% four times in five, though small ones can be far off."}, "notes": ["The gradients are for atoms at rest. Vzz is the tensor's principal value of largest size. A coupling is the size of eQVzz/h, for the isotope's tabulated quadrupole moment Q (Stone, IAEA, INDC(NDS)-0833, 2021). A site's number counts its element's sites in the structure's order.", "The remaining notes are on the crystal's structure and ground state.", "The gap of a halide in r²SCAN+rVV10 is typically 25 to 35% too narrow, by our tests."], "structure": {"cell": {"a": 15.795, "b": 6.425, "c": 7.034, "beta": 106.92}, "sites": [["Y", "4c", 0.25, 0.25, 0], ["Ga", "4e", 0, 0.2278, 0.25], ["Cl", "8f", 0.0944, 0.0924, 0.9613], ["Cl", "8f", 0.1893, 0.4144, 0.6394]], "relaxed_in": "r²SCAN+rVV10", "starting_structure": "a calculated one from the Alexandria database"}, "values": {"sites": {"Y": {"Vzz_1e21_V_per_m2": -4.38, "asymmetry": 0.32}, "Ga": {"Vzz_1e21_V_per_m2": -2.84, "asymmetry": 0.34, "isotope": "69Ga", "quadrupole_coupling_size_MHz": 11.7, "highest_NQR_line_MHz": 5.98}, "Cl1": {"Vzz_1e21_V_per_m2": -5.74, "asymmetry": 0.76, "Vzz_axis": "at 87° to its shortest bond (to Y)", "isotope": "35Cl", "quadrupole_coupling_size_MHz": 11.3, "highest_NQR_line_MHz": 6.19}, "Cl2": {"Vzz_1e21_V_per_m2": 5.38, "asymmetry": 0.58, "Vzz_axis": "at 25° to its shortest bond (to Y)", "isotope": "35Cl", "quadrupole_coupling_size_MHz": 10.6, "highest_NQR_line_MHz": 5.6}}}, "ground_state": {"method": "r²SCAN+rVV10", "program": "dft", "energy_above_hull_meV_per_atom": 80, "magnetic_order": "none"}, "notes_on_the_results": {"notes": ["By Löwdin's projections, Cl1's p orbital along the axis of Vzz holds 1.89 electrons, and the two across it 1.77 each on average; Cl2's p orbital along the axis of Vzz holds 1.76 electrons, and the two across it 1.86 each on average. These counts move charge from anions to cations, so they compare only between sites with like neighbours, and to about 0.03 electron. In our tests an imbalance of under 0.2 electron followed the gradient poorly."]}, "run_times": {"this_property": ["r²SCAN+rVV10 single point with electric field gradients (12 atoms, 120 k-points): 11 s on 16 vCPUs (Intel Xeon).", "r²SCAN+rVV10 single point (12 atoms, 120 k-points): 18 s on 16 vCPUs (Intel Xeon).", "Together these used 7.7 vCPU-minutes."]}}